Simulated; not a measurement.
{"material": "amorphous Ti₀.₇Al₀.₃O₁.₈₅ on InGaP₂", "family": "amorphous insulators on silicon, germanium and other cubic channels", "design": {"channel": "InGaP2", "host": "Ti", "guest": "Al", "share": 0.3, "nitrogen": 0}, "what": "one periodic stack of amorphous Ti₀.₇Al₀.₃O₁.₈₅ and InGaP₂(001), with two interfaces", "formula": "Al14Ga24In24Ti33O99P40", "method": "A stack is periodic, with two abrupt interfaces on InGaP₂(001), and has no native oxide, interlayer, hydrogen or fixed charge. Both of the channel's faces end in Ga and In. The insulator has just enough extra anions to take the electrons of the faces' cut bonds. The channel is an unstrained, ordered cell of eight atoms, and not a random alloy. The insulator was melted and quenched between the faces by the learned potential PET-MAD, with every mass set to 25 u, under restraints that keep the channel whole, its back bonds free of anions, the anions apart and the film unpolarised. Then r²SCAN relaxed it for up to about eight steps at one k-point, with the channel's inner planes held, and lined up the two sides by the potentials at their atoms. The insulator's edges are medians over 6 cells of the glass alone, which PET-MAD quenched and r²SCAN relaxed. They are from PBE0 with 1/ε∞ of exact exchange, in one snapshot of PET-MAD's zero-point and 300 K vibrations. The channel's edges are HSE06's at r²SCAN's lattice, with the valence edge raised as spin–orbit coupling raises r²SCAN's. The code is our DFT code, but for the channel's lattice and spin–orbit shift and the glass's ε∞, which are VASP's.", "check_against_measurements": {"summary": "This method failed its check, against internal photoemission from one group on 12 channels and photoemission from seven groups on silicon. Between channels, a change in the insulator's conduction edge over the channel's valence edge was 0.68 eV off (root mean square), where 0.5 was allowed and predicting no change gives 0.70. A change of insulator was 0.69 eV off for electrons, against 0.64, and 0.87 for holes, against 0.92. Without silica, both were about twice as far off as predicting no change. Against internal photoemission, the conduction edges of insulators other than silica lay 0.5 eV too low on silicon, on average, and 0.5 eV too high on germanium. Barriers for holes were 0.7 eV too high on average, and Al₂O₃'s and HfO₂'s on silicon 0.9 to 2.3 eV too high. Nine of the alloy channels weren't compared, SiGe among them. The channel's gap, which the barrier for electrons subtracts, is unchecked, as are the density, the permittivity and the bonds.", "properties": {}}, "caveats": ["The potential feels no long-range field, and it sets where the ions near the interface end up, and so the interface's dipole. Melting eight pairs again in r²SCAN moved their mean barriers by up to 0.7 eV, and the standard errors leave that out.", "A stack has a gap if r²SCAN gives it over 0.3 eV at its one k-point. The others are averaged in, and the mean is unsound if they are the majority.", "By our own rule, a cell is partly crystallised if its cations' strongest Bragg peak is over half a perfect crystal's. Glassy ones have 0.15 to 0.4 of it, and some lie between.", "The hybrid's gaps of these glasses can miss those of real films by about 2 eV either way. Silica's is 9.9 eV against a measured 8.9 (Afanas'ev and Stesmans, 2000)."], "this_stack": {"electron_barrier_ev": 0.823, "hole_barrier_ev": 2.726, "r2scan_gap_at_one_k_point_ev": 1.397}, "mean_of_all_stacks": {"electron_barrier_ev": 0.91, "hole_barrier_ev": 2.639, "percent_with_a_gap": 100.0}, "partly_crystallised": false, "strongest_bragg_peak_of_the_cations": 0.236, "mean_atom_of_the_channel_faces": {"bonds_to_insulator_anions": 2.25, "bonds_to_insulator_cations": 0.5, "bonds_along_the_face": 0.0, "share_with_under_four_bonds": 0.0}, "largest_force_left_ev_angstrom": 0.097, "quench_ps": 14.1, "structure_from_learned_potential": {"lattice_angstrom": [[11.355, 0.0, 0.0], [0.0, 11.355, 0.0], [0.0, 0.0, 30.744]], "sites_fractional": [["Ga", 0.0285, 0.0346, 0.4663], ["In", 0.2648, 0.2519, 0.4578], ["Ga", 0.9893, 0.4902, 0.456], ["In", 0.2383, 0.7384, 0.4651], ["Ga", 0.5081, 0.0182, 0.4664], ["In", 0.7874, 0.2741, 0.4675], ["Ga", 0.4985, 0.4998, 0.4571], ["In", 0.7229, 0.7285, 0.4659], ["P", 0.1149, 0.3682, 0.4142], ["P", 0.3984, 0.1282, 0.4135], ["P", 0.1109, 0.8769, 0.421], ["P", 0.3839, 0.632, 0.4152], ["P", 0.6229, 0.3683, 0.4186], ["P", 0.8936, 0.1315, 0.4178], ["P", 0.6013, 0.87, 0.4198], ["P", 0.8747, 0.6258, 0.4166], ["Ga", 0.0002, 0.2484, 0.3682], ["In", 0.2509, 0.9986, 0.372], ["Ga", 0.9966, 0.7509, 0.3718], ["In", 0.2492, 0.5007, 0.3702], ["Ga", 0.5073, 0.2529, 0.3687], ["In", 0.7483, 0.9961, 0.3751], ["Ga", 0.4973, 0.7541, 0.3693], ["In", 0.7472, 0.4977, 0.3694], ["P", 0.1144, 0.125, 0.3232], ["P", 0.3856, 0.375, 0.3232], ["P", 0.1144, 0.625, 0.3232], ["P", 0.3856, 0.875, 0.3232], ["P", 0.6144, 0.125, 0.3232], ["P", 0.8856, 0.375, 0.3232], ["P", 0.6144, 0.625, 0.3232], ["P", 0.8856, 0.875, 0.3232], ["Ga", 0.0, 0.0, 0.277], ["In", 0.25, 0.25, 0.277], ["Ga", 0.0, 0.5, 0.277], ["In", 0.25, 0.75, 0.277], ["Ga", 0.5, 0.0, 0.277], ["In", 0.75, 0.25, 0.277], ["Ga", 0.5, 0.5, 0.277], ["In", 0.75, 0.75, 0.277], ["P", 0.1144, 0.375, 0.2308], ["P", 0.3856, 0.125, 0.2308], ["P", 0.1144, 0.875, 0.2308], ["P", 0.3856, 0.625, 0.2308], ["P", 0.6144, 0.375, 0.2308], ["P", 0.8856, 0.125, 0.2308], ["P", 0.6144, 0.875, 0.2308], ["P", 0.8856, 0.625, 0.2308], ["Ga", 0.0, 0.25, 0.1847], ["In", 0.25, 0.0, 0.1847], ["Ga", 0.0, 0.75, 0.1847], ["In", 0.25, 0.5, 0.1847], ["Ga", 0.5, 0.25, 0.1847], ["In", 0.75, 0.0, 0.1847], ["Ga", 0.5, 0.75, 0.1847], ["In", 0.75, 0.5, 0.1847], ["P", 0.1144, 0.125, 0.1385], ["P", 0.3856, 0.375, 0.1385], ["P", 0.1144, 0.625, 0.1385], ["P", 0.3856, 0.875, 0.1385], ["P", 0.6144, 0.125, 0.1385], ["P", 0.8856, 0.375, 0.1385], ["P", 0.6144, 0.625, 0.1385], ["P", 0.8856, 0.875, 0.1385], ["Ga", 0.9971, 0.0021, 0.0931], ["In", 0.2524, 0.2497, 0.0919], ["Ga", 0.0053, 0.4963, 0.093], ["In", 0.2482, 0.75, 0.0935], ["Ga", 0.4987, 0.0011, 0.0922], ["In", 0.7564, 0.2449, 0.0929], ["Ga", 0.4984, 0.5028, 0.0926], ["In", 0.7466, 0.75, 0.0909], ["P", 0.1235, 0.3787, 0.0457], ["P", 0.3866, 0.1259, 0.0451], ["P", 0.1189, 0.8852, 0.048], ["P", 0.3656, 0.6127, 0.0478], ["P", 0.6376, 0.3912, 0.05], ["P", 0.8842, 0.1152, 0.0429], ["P", 0.6066, 0.8735, 0.0452], ["P", 0.8877, 0.6187, 0.0475], ["Ga", 0.0238, 0.2336, 0.0042], ["In", 0.2566, 0.9907, 0.9965], ["Ga", 0.0049, 0.753, 0.0095], ["In", 0.2256, 0.5153, 0.9888], ["Ga", 0.5234, 0.2625, 0.012], ["In", 0.7205, 0.0151, 0.9979], ["Ga", 0.4737, 0.747, 0.0062], ["In", 0.8063, 0.467, 0.9956], ["O", 0.0325, 0.5071, 0.76], ["O", 0.9015, 0.274, 0.7132], ["O", 0.9471, 0.0217, 0.6152], ["O", 0.4889, 0.9971, 0.9152], ["O", 0.1688, 0.1045, 0.4848], ["O", 0.1902, 0.4135, 0.8416], ["O", 0.6987, 0.4645, 0.9421], ["O", 0.9293, 0.3386, 0.9725], ["O", 0.1089, 0.4038, 0.6797], ["O", 0.2466, 0.2709, 0.6165], ["O", 0.5889, 0.8215, 0.8719], ["Ti", 0.047, 0.9165, 0.5959], ["Ti", 0.422, 0.2188, 0.5977], ["O", 0.5254, 0.6091, 0.5839], ["O", 0.8319, 0.1416, 0.8491], ["Ti", 0.1425, 0.8391, 0.6858], ["O", 0.7763, 0.0402, 0.7478], ["Ti", 0.1585, 0.4008, 0.6165], ["O", 0.9887, 0.7967, 0.8839], ["Ti", 0.4434, 0.514, 0.6187], ["O", 0.6322, 0.0244, 0.8233], ["O", 0.1509, 0.6384, 0.8857], ["O", 0.7396, 0.0158, 0.5749], ["Ti", 0.0873, 0.9603, 0.7602], ["O", 0.5731, 0.9023, 0.7343], ["Ti", 0.243, 0.5128, 0.8869], ["O", 0.5288, 0.4684, 0.7703], ["Al", 0.7973, 0.0254, 0.6303], ["Ti", 0.225, 0.1108, 0.6448], ["O", 0.1438, 0.4372, 0.9299], ["O", 0.8818, 0.3849, 0.8799], ["O", 0.7796, 0.5279, 0.5614], ["Ti", 0.3523, 0.658, 0.7291], ["Al", 0.3333, 0.3794, 0.5346], ["O", 0.3775, 0.8379, 0.9706], ["O", 0.6251, 0.0949, 0.4956], ["O", 0.7947, 0.7304, 0.7197], ["O", 0.7486, 0.257, 0.7807], ["O", 0.3665, 0.7891, 0.8695], ["O", 0.6054, 0.6643, 0.8153], ["Ti", 0.8286, 0.2983, 0.8284], ["Al", 0.6446, 0.6051, 0.5476], ["O", 0.2149, 0.6913, 0.6979], ["O", 0.7366, 0.7322, 0.5377], ["O", 0.7877, 0.655, 0.8695], ["O", 0.969, 0.9697, 0.8133], ["O", 0.3353, 0.0783, 0.5948], ["O", 0.4853, 0.1427, 0.7535], ["O", 0.3382, 0.2025, 0.9137], ["O", 0.7802, 0.2502, 0.5345], ["O", 0.3806, 0.5487, 0.8422], ["Ti", 0.6358, 0.9781, 0.8855], ["O", 0.277, 0.5145, 0.6288], ["Ti", 0.3506, 0.228, 0.7399], ["Ti", 0.198, 0.1416, 0.9153], ["O", 0.5826, 0.2013, 0.5838], ["O", 0.0014, 0.3785, 0.5925], ["O", 0.7304, 0.1406, 0.6624], ["Al", 0.887, 0.8972, 0.913], ["O", 0.4715, 0.2251, 0.6503], ["O", 0.0315, 0.7945, 0.6399], ["Al", 0.3118, 0.8353, 0.8155], ["O", 0.1449, 0.1492, 0.9756], ["Ti", 0.7982, 0.0009, 0.8075], ["Ti", 0.9026, 0.6204, 0.7543], ["Ti", 0.8602, 0.3836, 0.5643], ["O", 0.0091, 0.8681, 0.7208], ["O", 0.2879, 0.1326, 0.6961], ["Ti", 0.7277, 0.8825, 0.7267], ["Ti", 0.3724, 0.4508, 0.7932], ["Al", 0.018, 0.8188, 0.8295], ["O", 0.9488, 0.7131, 0.7978], ["O", 0.5568, 0.4349, 0.6496], ["O", 0.4659, 0.5875, 0.6978], ["O", 0.3886, 0.9669, 0.8065], ["O", 0.0051, 0.6107, 0.564], ["Ti", 0.1571, 0.2787, 0.8134], ["Ti", 0.7665, 0.5102, 0.889], ["Ti", 0.7607, 0.2121, 0.723], ["Ti", 0.5063, 0.176, 0.9273], ["O", 0.6517, 0.3221, 0.7051], ["O", 0.1126, 0.6641, 0.9755], ["Al", 0.9945, 0.3835, 0.9212], ["Ti", 0.1397, 0.5926, 0.5364], ["O", 0.3783, 0.7362, 0.7788], ["Ti", 0.8863, 0.7525, 0.6672], ["Al", 0.374, 0.8894, 0.9155], ["O", 0.5525, 0.6218, 0.9815], ["Al", 0.7141, 0.7672, 0.8392], ["O", 0.1793, 0.2804, 0.7533], ["O", 0.3862, 0.9764, 0.5046], ["O", 0.7028, 0.4274, 0.8405], ["O", 0.1782, 0.9513, 0.6428], ["Ti", 0.2732, 0.0557, 0.5328], ["O", 0.792, 0.9016, 0.8633], ["Ti", 0.5244, 0.5091, 0.943], ["Ti", 0.6418, 0.2769, 0.64], ["O", 0.107, 0.5866, 0.4782], ["Ti", 0.9957, 0.1237, 0.8629], ["O", 0.8183, 0.6846, 0.6246], ["O", 0.7633, 0.3374, 0.6117], ["O", 0.375, 0.4185, 0.4828], ["O", 0.1639, 0.136, 0.8475], ["Ti", 0.0237, 0.6725, 0.9229], ["O", 0.9292, 0.799, 0.9588], ["O", 0.0481, 0.2372, 0.9039], ["O", 0.4309, 0.3886, 0.5785], ["O", 0.9056, 0.4035, 0.4962], ["O", 0.4943, 0.3345, 0.9575], ["O", 0.2407, 0.7125, 0.5315], ["O", 0.3983, 0.3603, 0.7191], ["O", 0.9918, 0.2714, 0.8162], ["O", 0.7479, 0.9637, 0.935], ["Ti", 0.116, 0.5369, 0.7139], ["Al", 0.5322, 0.438, 0.7085], ["Ti", 0.5171, 0.0056, 0.7783], ["O", 0.0507, 0.1049, 0.7452], ["O", 0.3471, 0.295, 0.8018], ["O", 0.2192, 0.9204, 0.7296], ["O", 0.7811, 0.5298, 0.7676], ["O", 0.2023, 0.445, 0.5527], ["O", 0.0784, 0.1703, 0.6591], ["O", 0.56, 0.5787, 0.893], ["O", 0.2475, 0.9828, 0.9255], ["O", 0.8176, 0.8854, 0.4769], ["Al", 0.6533, 0.5239, 0.7981], ["O", 0.1594, 0.8546, 0.8107], ["Al", 0.6767, 0.1379, 0.546], ["O", 0.9476, 0.0359, 0.5181], ["O", 0.6164, 0.162, 0.8904], ["Al", 0.8643, 0.6755, 0.5693], ["O", 0.5996, 0.5841, 0.4931], ["O", 0.159, 0.9647, 0.5565], ["Ti", 0.0575, 0.2407, 0.7095], ["O", 0.9838, 0.0199, 0.9052], ["O", 0.3241, 0.2245, 0.5285], ["O", 0.9276, 0.5453, 0.9289], ["O", 0.7884, 0.9043, 0.6684], ["Al", 0.4901, 0.6804, 0.8561], ["O", 0.9839, 0.6287, 0.6968], ["O", 0.7547, 0.8494, 0.7889], ["O", 0.5927, 0.1394, 0.9802], ["O", 0.9337, 0.8256, 0.5628], ["O", 0.352, 0.5291, 0.9352], ["Ti", 0.8394, 0.9291, 0.5306], ["O", 0.2719, 0.5309, 0.7532]]}, "structure_after_r2scan": {"lattice_angstrom": [[11.355, 0.0, 0.0], [0.0, 11.355, 0.0], [0.0, 0.0, 30.744]], "sites_fractional": [["Ga", 0.0283, 0.0366, 0.4647], ["In", 0.2657, 0.2536, 0.4565], ["Ga", 0.9912, 0.4922, 0.4546], ["In", 0.2403, 0.7422, 0.4644], ["Ga", 0.5081, 0.0193, 0.4647], ["In", 0.7878, 0.2777, 0.4654], ["Ga", 0.4977, 0.5019, 0.4558], ["In", 0.7222, 0.7295, 0.465], ["P", 0.1147, 0.3675, 0.4134], ["P", 0.3993, 0.1302, 0.4124], ["P", 0.1108, 0.8776, 0.4204], ["P", 0.3835, 0.6346, 0.4146], ["P", 0.6218, 0.369, 0.4179], ["P", 0.8931, 0.1331, 0.4166], ["P", 0.6001, 0.8699, 0.4189], ["P", 0.8757, 0.6285, 0.4161], ["Ga", 0.0003, 0.2486, 0.3675], ["In", 0.2513, 0.9992, 0.3721], ["Ga", 0.9978, 0.7518, 0.3712], ["In", 0.2497, 0.5012, 0.3703], ["Ga", 0.5079, 0.254, 0.3679], ["In", 0.7484, 0.9959, 0.3751], ["Ga", 0.498, 0.7535, 0.3685], ["In", 0.7481, 0.4988, 0.3695], ["P", 0.1144, 0.125, 0.3232], ["P", 0.3856, 0.375, 0.3232], ["P", 0.1144, 0.625, 0.3232], ["P", 0.3856, 0.875, 0.3232], ["P", 0.6144, 0.125, 0.3232], ["P", 0.8856, 0.375, 0.3232], ["P", 0.6144, 0.625, 0.3232], ["P", 0.8856, 0.875, 0.3232], ["Ga", 0.0, 0.0, 0.277], ["In", 0.25, 0.25, 0.277], ["Ga", 0.0, 0.5, 0.277], ["In", 0.25, 0.75, 0.277], ["Ga", 0.5, 0.0, 0.277], ["In", 0.75, 0.25, 0.277], ["Ga", 0.5, 0.5, 0.277], ["In", 0.75, 0.75, 0.277], ["P", 0.1144, 0.375, 0.2308], ["P", 0.3856, 0.125, 0.2308], ["P", 0.1144, 0.875, 0.2308], ["P", 0.3856, 0.625, 0.2308], ["P", 0.6144, 0.375, 0.2308], ["P", 0.8856, 0.125, 0.2308], ["P", 0.6144, 0.875, 0.2308], ["P", 0.8856, 0.625, 0.2308], ["Ga", 0.0, 0.25, 0.1847], ["In", 0.25, 0.0, 0.1847], ["Ga", 0.0, 0.75, 0.1847], ["In", 0.25, 0.5, 0.1847], ["Ga", 0.5, 0.25, 0.1847], ["In", 0.75, 0.0, 0.1847], ["Ga", 0.5, 0.75, 0.1847], ["In", 0.75, 0.5, 0.1847], ["P", 0.1144, 0.125, 0.1385], ["P", 0.3856, 0.375, 0.1385], ["P", 0.1144, 0.625, 0.1385], ["P", 0.3856, 0.875, 0.1385], ["P", 0.6144, 0.125, 0.1385], ["P", 0.8856, 0.375, 0.1385], ["P", 0.6144, 0.625, 0.1385], ["P", 0.8856, 0.875, 0.1385], ["Ga", 0.9972, 0.002, 0.0926], ["In", 0.2515, 0.2498, 0.0917], ["Ga", 0.0044, 0.497, 0.0924], ["In", 0.2477, 0.75, 0.0931], ["Ga", 0.499, 0.0006, 0.0917], ["In", 0.7556, 0.2451, 0.0924], ["Ga", 0.4986, 0.5027, 0.0922], ["In", 0.7474, 0.749, 0.0907], ["P", 0.1231, 0.379, 0.0444], ["P", 0.3847, 0.1247, 0.044], ["P", 0.1181, 0.8843, 0.0466], ["P", 0.3646, 0.6115, 0.0468], ["P", 0.6359, 0.3899, 0.0481], ["P", 0.884, 0.1152, 0.0417], ["P", 0.606, 0.8711, 0.0442], ["P", 0.8867, 0.6176, 0.0457], ["Ga", 0.0235, 0.2343, 0.0028], ["In", 0.2569, 0.9889, 0.9949], ["Ga", 0.0046, 0.7516, 0.0076], ["In", 0.2255, 0.5152, 0.987], ["Ga", 0.5212, 0.2596, 0.0103], ["In", 0.7207, 0.0124, 0.9968], ["Ga", 0.4725, 0.7446, 0.005], ["In", 0.804, 0.463, 0.9942], ["O", 0.0324, 0.5039, 0.7575], ["O", 0.9011, 0.2712, 0.7095], ["O", 0.9475, 0.0222, 0.6133], ["O", 0.4886, 0.9936, 0.913], ["O", 0.1688, 0.1064, 0.4827], ["O", 0.1947, 0.4145, 0.839], ["O", 0.7004, 0.4646, 0.9393], ["O", 0.9297, 0.3378, 0.97], ["O", 0.1086, 0.4033, 0.6775], ["O", 0.2466, 0.2706, 0.6137], ["O", 0.5892, 0.8193, 0.8694], ["Ti", 0.0472, 0.917, 0.5939], ["Ti", 0.4232, 0.219, 0.5947], ["O", 0.5226, 0.6104, 0.5825], ["O", 0.8345, 0.1421, 0.8459], ["Ti", 0.1448, 0.8399, 0.6831], ["O", 0.7762, 0.0382, 0.7457], ["Ti", 0.1573, 0.4003, 0.6144], ["O", 0.9867, 0.7957, 0.8811], ["Ti", 0.4424, 0.5155, 0.6179], ["O", 0.6322, 0.0232, 0.8214], ["O", 0.1499, 0.6382, 0.8827], ["O", 0.74, 0.0174, 0.5733], ["Ti", 0.0876, 0.9588, 0.7578], ["O", 0.573, 0.9023, 0.7323], ["Ti", 0.2433, 0.5131, 0.8852], ["O", 0.5274, 0.4687, 0.7676], ["Al", 0.7976, 0.0254, 0.6284], ["Ti", 0.2271, 0.1121, 0.6426], ["O", 0.1437, 0.4374, 0.9272], ["O", 0.8851, 0.3849, 0.8768], ["O", 0.7767, 0.5286, 0.5596], ["Ti", 0.3518, 0.6564, 0.7267], ["Al", 0.3334, 0.3808, 0.5333], ["O", 0.3771, 0.8353, 0.9688], ["O", 0.6264, 0.095, 0.4935], ["O", 0.7972, 0.7311, 0.7176], ["O", 0.7511, 0.257, 0.7777], ["O", 0.3664, 0.7896, 0.8669], ["O", 0.6046, 0.6636, 0.8128], ["Ti", 0.831, 0.2995, 0.8253], ["Al", 0.6425, 0.6068, 0.5463], ["O", 0.2158, 0.6902, 0.6951], ["O", 0.7353, 0.7336, 0.5366], ["O", 0.7902, 0.6529, 0.865], ["O", 0.9681, 0.9669, 0.8104], ["O", 0.335, 0.079, 0.5919], ["O", 0.4905, 0.1438, 0.7505], ["O", 0.3389, 0.1976, 0.9121], ["O", 0.782, 0.2515, 0.5322], ["O", 0.3813, 0.5512, 0.8402], ["Ti", 0.6365, 0.9779, 0.8844], ["O", 0.2759, 0.5135, 0.6262], ["Ti", 0.3532, 0.2275, 0.7381], ["Ti", 0.197, 0.1392, 0.9146], ["O", 0.5837, 0.2046, 0.5804], ["O", 0.0015, 0.3782, 0.5901], ["O", 0.7295, 0.1401, 0.6599], ["Al", 0.887, 0.8959, 0.9111], ["O", 0.4731, 0.222, 0.6473], ["O", 0.0329, 0.7937, 0.6373], ["Al", 0.3126, 0.8357, 0.8132], ["O", 0.1441, 0.1489, 0.9735], ["Ti", 0.7982, 0.0003, 0.8055], ["Ti", 0.9033, 0.6179, 0.7517], ["Ti", 0.8602, 0.3854, 0.5619], ["O", 0.0102, 0.869, 0.717], ["O", 0.2905, 0.1315, 0.694], ["Ti", 0.7276, 0.8819, 0.7248], ["Ti", 0.372, 0.4529, 0.7925], ["Al", 0.0191, 0.8172, 0.8271], ["O", 0.953, 0.7131, 0.7938], ["O", 0.5578, 0.4331, 0.6471], ["O", 0.4638, 0.5849, 0.694], ["O", 0.3882, 0.9676, 0.8029], ["O", 0.0011, 0.6094, 0.5593], ["Ti", 0.1588, 0.2781, 0.8115], ["Ti", 0.7708, 0.5098, 0.8868], ["Ti", 0.7596, 0.2114, 0.7203], ["Ti", 0.5067, 0.1724, 0.9263], ["O", 0.652, 0.3223, 0.7025], ["O", 0.1119, 0.6633, 0.973], ["Al", 0.9951, 0.3829, 0.9192], ["Ti", 0.1394, 0.5925, 0.5337], ["O", 0.3776, 0.7365, 0.776], ["Ti", 0.8879, 0.7537, 0.6653], ["Al", 0.3727, 0.8871, 0.9141], ["O", 0.5513, 0.6211, 0.9787], ["Al", 0.7135, 0.7664, 0.8369], ["O", 0.1807, 0.2786, 0.7513], ["O", 0.3837, 0.9762, 0.5018], ["O", 0.7054, 0.4269, 0.8378], ["O", 0.179, 0.9522, 0.6402], ["Ti", 0.2722, 0.0563, 0.5306], ["O", 0.7912, 0.9017, 0.861], ["Ti", 0.526, 0.5075, 0.9407], ["Ti", 0.6417, 0.2778, 0.6373], ["O", 0.1118, 0.5882, 0.4752], ["Ti", 0.9967, 0.1236, 0.8609], ["O", 0.8193, 0.6854, 0.6228], ["O", 0.7641, 0.3373, 0.6092], ["O", 0.3746, 0.4188, 0.4811], ["O", 0.1638, 0.135, 0.8443], ["Ti", 0.0239, 0.6722, 0.9207], ["O", 0.9306, 0.7978, 0.9562], ["O", 0.0501, 0.2371, 0.9013], ["O", 0.4313, 0.3897, 0.5769], ["O", 0.9053, 0.4064, 0.4941], ["O", 0.4972, 0.3314, 0.9548], ["O", 0.2403, 0.713, 0.5306], ["O", 0.3985, 0.3562, 0.7144], ["O", 0.9933, 0.2737, 0.8125], ["O", 0.7478, 0.9608, 0.9332], ["Ti", 0.1157, 0.5358, 0.7116], ["Al", 0.5317, 0.4365, 0.7061], ["Ti", 0.5189, 0.0064, 0.7761], ["O", 0.0514, 0.1029, 0.7425], ["O", 0.3502, 0.2958, 0.7991], ["O", 0.2199, 0.9205, 0.727], ["O", 0.7792, 0.5291, 0.7642], ["O", 0.2009, 0.4446, 0.5502], ["O", 0.0805, 0.1716, 0.6568], ["O", 0.5597, 0.5783, 0.8907], ["O", 0.2458, 0.98, 0.9233], ["O", 0.8199, 0.8847, 0.4753], ["Al", 0.653, 0.5231, 0.7959], ["O", 0.1602, 0.8543, 0.8084], ["Al", 0.6791, 0.139, 0.5438], ["O", 0.9471, 0.0382, 0.5165], ["O", 0.6191, 0.1561, 0.8894], ["Al", 0.863, 0.6761, 0.5673], ["O", 0.5992, 0.5861, 0.4915], ["O", 0.1581, 0.9637, 0.5537], ["Ti", 0.058, 0.24, 0.7077], ["O", 0.9843, 0.0187, 0.9026], ["O", 0.3236, 0.2258, 0.5267], ["O", 0.9276, 0.5447, 0.9259], ["O", 0.789, 0.9038, 0.666], ["Al", 0.4918, 0.6824, 0.8547], ["O", 0.9847, 0.6281, 0.6946], ["O", 0.7542, 0.8485, 0.7867], ["O", 0.59, 0.1344, 0.9786], ["O", 0.9347, 0.8259, 0.5607], ["O", 0.3525, 0.5257, 0.9329], ["Ti", 0.8402, 0.93, 0.5289], ["O", 0.2735, 0.5286, 0.7507]]}, "definitions": "The barrier for holes is the channel's valence edge less the insulator's, and that for electrons is the insulator's conduction edge less the channel's. By our own rule, the glass's valence edge passes over one filled level for every 20 anions, which in oxides usually puts it 0.2 to 0.7 eV under the highest, and with nitrogen can put it further. Its conduction edge passes over up to as many empty levels that are spread over fewer than ten atoms.", "run_times": ["r²SCAN and HSE06 on the channel's crystal in our DFT code (8 atoms): 85 s on 16 vCPUs (Intel Xeon).", "melt, quench and vibrations of the glass with PET-MAD, 6 runs (114 atoms): 1,011 to 3,259 s each on 4 vCPUs (AMD EPYC, Intel Xeon).", "r²SCAN relaxation of the glass in our DFT code, 6 runs (114 atoms): 155 to 1,145 s each on 16 vCPUs (AMD EPYC, Intel Xeon).", "levels of the glass in our DFT code, once with HSE06 and twice with dielectric-dependent PBE0, 6 runs (114 atoms): 428 to 789 s each on 16 vCPUs (AMD EPYC, Intel Xeon).", "melt and quench of the insulator on the channel with PET-MAD, 10 runs (234 atoms): 508 to 1,256 s each on 16 vCPUs (AMD EPYC, Intel Xeon).", "r²SCAN relaxation of the stack in our DFT code, 10 runs (234 atoms): 165 to 894 s each on 16 vCPUs (AMD EPYC, Intel Xeon)."]}